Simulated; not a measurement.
{"formula": "Pb4(BO3)2(SO4)", "space_group": "P2_1/c", "property": "Bader charges", "method": {"name": "r²SCAN, with Bader's analysis of the density", "program": "our DFT code", "known_error": "In our tests on over 100 crystals, our DFT code's and VASP's mean charges of an element differed by 0.01 e in the median, and by about 0.3 e at most, in perchlorates, where our DFT code's match a calculation with all the electrons."}, "notes": ["Sites are numbered by element in the order of the structure's list, and are given only where an element's atoms differ by 0.05 e or more.", "A Bader charge is not an oxidation state: in a salt it's usually smaller, and in an alloy it also counts how the atoms share the space.", "Our own script averages the atoms' charges, and gives any maximum of the density on a bond between two like atoms of a non-metal or metalloid to those atoms.", "The values leave out spin–orbit coupling.", "The remaining notes are on the crystal's structure and ground state.", "The gap in r²SCAN is typically 20 to 30% too narrow, by our tests.", "With spin–orbit coupling a gap in r²SCAN is usually too narrow, so it needn't be nearer the real one than the gap without."], "caution": "The crystal's structure or ground state is in some doubt; see the notes after the results.", "values": {"mean_charges_e": {"Pb": 1.47, "B": 2.4, "S": 4.04, "O": -1.47}, "charges_of_unlike_sites_e": {"O1": -1.5, "O2": -1.44, "O3": -1.51, "O4": -1.5, "O5": -1.49, "O6": -1.47, "O7": -1.43, "O8": -1.44, "O9": -1.48, "O10": -1.44}, "mean_basin_volumes_Å3": {"Pb": 22.7, "B": 1.6, "S": 3.6, "O": 15.3}}, "structure": {"cell": {"a": 6.983, "b": 15.913, "c": 9.572, "beta": 109.64}, "sites": [["Pb", "4e", 0.0023, 0.1816, 0.4241], ["Pb", "4e", 0.138, 0.062, 0.7944], ["Pb", "4e", 0.35, 0.0682, 0.2014], ["Pb", "4e", 0.4535, 0.6718, 0.9118], ["B", "4e", 0.2044, 0.2447, 0.2267], ["B", "4e", 0.267, 0.5025, 1.0003], ["S", "4e", 0.289, 0.6326, 0.5109], ["O", "4e", 0.0594, 0.2015, 0.7439], ["O", "4e", 0.0925, 0.5961, 0.5051], ["O", "4e", 0.1819, 0.5095, 0.8475], ["O", "4e", 0.2316, 0.0676, 0.5736], ["O", "4e", 0.257, 0.2445, 0.1014], ["O", "4e", 0.2835, 0.1828, 0.3337], ["O", "4e", 0.2983, 0.7236, 0.5514], ["O", "4e", 0.3173, 0.624, 0.3649], ["O", "4e", 0.3904, 0.5667, 0.0764], ["O", "4e", 0.4569, 0.5898, 0.6287]], "relaxed_in": "r²SCAN", "starting_structure": "a measured one from the Crystallography Open Database"}, "ground_state": {"method": "r²SCAN", "program": "our DFT code", "energy_above_hull_meV_per_atom": 2, "magnetic_order": "none"}, "notes_on_the_results": {"notes": ["The remaining notes are on the crystal's structure and ground state.", "The ground state's band edges weren't searched for again with spin–orbit coupling, so its gap with that may be too wide."]}, "run_times": {"this_property": ["Our DFT code, r²SCAN single point with Bader charges (68 atoms, 40 k-points): 91 s on 16 vCPUs (Intel Xeon)."]}}